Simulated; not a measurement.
{"formula": "NdPdGa", "space_group": "Pnma", "property": "optical response and colour of a metal", "method": {"name": "r²SCAN", "program": "our DFT code", "known_error": "In our tests on 21 metals, its reflectance near 633 nm missed the measured one by 4 percentage points in the median, but by 19 to 28 in copper, TiN and AuAl₂, and in an earlier test by 38 in VN."}, "notes": ["The spectrum is that of independent particles, without local fields or spin–orbit coupling. The free electrons' damping isn't calculated, but taken as 0.1 eV. The transitions between bands are smeared by 0.1 eV, and their lifetimes, which would smooth peaks and dips, are left out.", "A reflectance is a flat surface's at normal incidence, and the colour is that of its mirror reflection in daylight. They and ε are means over polarisations. The film is free-standing and has that mean ε, and the sunlight is AM1.5G. The sphere is far smaller than the wavelength, and a value for a range is a mean over photon energy.", "The 4f electrons of Nd are held in the core, so every transition from or to them is missing.", "The lowest plasmon is taken as the first energy at which ε₁ rises through zero with an ε₂ under 2, or under 5 if that zero is sharp. The strongest peak of energy loss can lie far higher. Over 8 eV ε₁ often grazes zero, so the plasmon can be many eV wide, and another zero could have counted. Its energy hasn't been tested against measurement.", "The remaining notes are on the crystal's structure and ground state.", "Nd is calculated as trivalent, with its 4f electrons held in the core, so their moment and levels are left out. Its PAW file is pslibrary's, regenerated with an added f projector that was set by agreement with VASP."], "caution": "The crystal's structure or ground state is in some doubt; see the notes after the results.", "structure": {"cell": {"a": 7.188, "b": 4.557, "c": 7.642}, "sites": [["Nd", "4c", 0.0222, 0.25, 0.1973], ["Pd", "4c", 0.2921, 0.25, 0.9067], ["Ga", "4c", 0.1742, 0.25, 0.579]], "relaxed_in": "r²SCAN", "starting_structure": "a calculated one from the Materials Project"}, "values": {"unscreened_plasma_energy_of_free_electrons_eV": 3.26, "least_unscreened_plasma_energy_over_polarisations_eV": 2.81, "polarisation_of_plasmon_and_onset": "along b", "lowest_plasmon_eV": 12.97, "interband_onset_eV": null, "reflectance_percent": {"450 nm": 42, "550 nm": 49, "633 nm": 59, "650 nm": 59}, "permittivity_at_633_nm": {"ε1": -5.0, "ε2": 15}, "interband_ε2": {"0.5 eV": 95, "0.75 eV": 65, "1 eV": 46, "1.25 eV": 34, "1.5 eV": 20, "2 eV": 14, "3 eV": 9.9, "5 eV": 7.2}, "plasmonic_quality_−ε1/ε2_at_633_nm": 0.33, "colour_CIELAB": {"L*": 77, "a*": 5, "b*": 9, "C*": 10}, "sunlight_absorbed_by_an_opaque_piece_percent": 39, "daylight_through_a_10_nm_film_percent": 34, "width_of_hyperbolic_range_eV": 0.0, "absorption_of_a_small_sphere_in_water_um2_per_um3": {"400 to 700 nm": 22, "700 to 1350 nm": 5.1}, "mean_interband_ε2_from_800_to_2500_nm": 49}, "ground_state": {"method": "r²SCAN", "program": "our DFT code", "energy_above_hull_meV_per_atom": 0, "magnetic_order_without_4f_moments": "none"}, "notes_on_the_results": {"notes": ["The free electrons' plasma energy is 3.26 eV (3.3 along a, 3.6 along b and 2.8 along c). The plasmon is given for light polarised along b, where the crystal conducts best. That polarisation's ε₁ first rises through zero at 2.31 eV, but with an ε₂ of 7.5 that is too damped to count as a plasmon. The lowest zero that is sharp, or has little loss, is the plasmon at 12.97 eV.", "Up to 8 eV, the mean ε₂ of the transitions between bands has a local peak of 4.8 at 7.1 eV. For light polarised along b, the ε₂ of the transitions between bands is already over 1 at 0.3 eV, the lowest energy that is looked at, so no onset is given. A clear window, in which it stays under 1 just above the plasmon, is looked for only where the plasmon lies under 5 eV.", "At 633 nm, depending on the polarisation, it reflects 62% along a, 58% along b and 56% along c, a contrast of 6 points.", "The absorption of a small sphere of it in water has no strong, clear peak between 0.5 and 5 eV, but rises to 74 μm² per μm³ by 5 eV. The sphere's plasmon needs ε₁ near −3.5 and a small ε₂.", "From 2.31 eV to 3.16 eV, ε₁ is negative for one polarisation and positive for another, and that is the widest of several such stretches. But to count as hyperbolic it has to be larger in size than ε₂ in both, and no such range is 0.05 eV wide. Within that stretch it comes nearest at 2.93 eV, where ε is 2.4 + 11i along a, 2.4 + 8.5i along b and −2.9 + 10i along c.", "The remaining notes are on the crystal's structure and ground state.", "Learned potentials relaxed some other structures of this formula and put them higher, and DFT didn't calculate them, so one may still be lower."]}, "run_times": {"this_property": ["Our DFT code, r²SCAN single point with independent-particle optics (12 atoms, 240 k-points, 112 empty bands): 56 min on 4 vCPUs (AMD EPYC)."]}}